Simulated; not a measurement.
{"formula": "Mg8Pd2Zn", "space_group": "Cm", "property": "optical response and colour of a metal", "method": {"name": "r²SCAN", "program": "dft", "known_error": "In our tests on 21 metals, its reflectance near 633 nm missed the measured one by 4 percentage points in the median, but by 19 to 28 in copper, TiN and AuAl₂, and in an earlier test by 38 in VN."}, "notes": ["The spectrum is that of independent particles, without local fields or spin–orbit coupling. The free electrons' damping isn't calculated, but taken as 0.1 eV. The transitions between bands are smeared by 0.1 eV, and their lifetimes, which would smooth peaks and dips, are left out.", "A reflectance is a flat surface's at normal incidence, and the colour is that of its mirror reflection in daylight. They and ε are means over polarisations. The film is free-standing and has that mean ε, and the sunlight is AM1.5G. The sphere is far smaller than the wavelength, and a value for a range is a mean over photon energy. The dip is the lowest clear local minimum from 390 to 750 nm, and its place is only rough.", "The lowest plasmon is taken as the first energy at which ε₁ rises through zero with an ε₂ under 2, or under 5 if that zero is sharp. The strongest peak of energy loss can lie far higher. Over 8 eV ε₁ often grazes zero, so the plasmon can be many eV wide, and another zero could have counted. Its energy hasn't been tested against measurement."], "values": {"unscreened_plasma_energy_of_free_electrons_eV": 5.8, "least_unscreened_plasma_energy_over_polarisations_eV": 5.06, "polarisation_of_plasmon_and_onset": "in the direction in which the crystal conducts best", "lowest_plasmon_eV": 11.32, "interband_onset_eV": null, "reflectance_percent": {"450 nm": 75, "550 nm": 77, "633 nm": 76, "650 nm": 75}, "permittivity_at_633_nm": {"ε1": -19, "ε2": 19}, "dip_in_reflectance": {"wavelength_nm": 720, "reflectance_percent": 73}, "interband_ε2": {"0.5 eV": 138, "0.75 eV": 58, "1 eV": 30, "1.25 eV": 21, "1.5 eV": 19, "2 eV": 18, "3 eV": 6.2, "5 eV": 2.2}, "plasmonic_quality_−ε1/ε2_at_633_nm": 1.0, "colour_CIELAB": {"L*": 90, "a*": -1, "b*": 1, "C*": 2}, "sunlight_absorbed_by_an_opaque_piece_percent": 21, "daylight_through_a_10_nm_film_percent": 24, "width_of_hyperbolic_range_eV": 0.0, "absorption_of_a_small_sphere_in_water_um2_per_um3": {"400 to 700 nm": 14, "700 to 1350 nm": 3.2}, "mean_interband_ε2_from_800_to_2500_nm": 43}, "structure": {"cell": {"a": 15.204, "b": 4.574, "c": 6.514, "beta": 112.36}, "sites": [["Mg", "2a", 0, 0, 0], ["Mg", "2a", 0.0436, 0, 0.5474], ["Mg", "2a", 0.204, 0, 0.04], ["Mg", "2a", 0.3544, 0, 0.8415], ["Mg", "2a", 0.4118, 0, 0.3464], ["Mg", "2a", 0.6223, 0, 0.2236], ["Mg", "2a", 0.6833, 0, 0.7077], ["Mg", "2a", 0.8315, 0, 0.5196], ["Pd", "2a", 0.2028, 0, 0.4546], ["Pd", "2a", 0.5205, 0, 0.7797], ["Zn", "2a", 0.8378, 0, 0.1]], "relaxed_in": "r²SCAN", "starting_structure": "a calculated one from the Alexandria database"}, "ground_state": {"method": "r²SCAN", "program": "dft", "energy_above_hull_meV_per_atom": 37, "magnetic_order": "none"}, "notes_on_the_results": {"notes": ["The free electrons' plasma energy is 5.80 eV (6.2 at 10° from c, 6.1 along b and 5.1 at 12° from a). The plasmon is given for light polarised in the direction in which the crystal conducts best. With the transitions between bands, the lowest plasmon lies at 11.32 eV, where that polarisation's ε₁ rises through zero and ε₂, with the free electrons' part, is 0.65.", "For light polarised in the direction in which the crystal conducts best, the ε₂ of the transitions between bands is already over 1 at 0.3 eV, the lowest energy that is looked at, so no onset is given. A clear window, in which it stays under 1 just above the plasmon, is looked for only where the plasmon lies under 5 eV.", "At 633 nm, depending on the polarisation, the reflectance runs from 72 to 81%, a contrast of 9 points.", "The absorption of a small sphere of it in water has no strong, clear peak between 0.5 and 5 eV, but rises to 235 μm² per μm³ by 5 eV. The sphere's plasmon needs ε₁ near −3.5 and a small ε₂.", "The remaining notes are on the crystal's structure and ground state.", "The crystal's relaxation began in space group P1 with 11 atoms in the primitive cell, and ended within 0.03 Å of the higher symmetry of space group Cm."]}, "run_times": {"this_property": ["r²SCAN single point with independent-particle optics (11 atoms, 330 k-points, 165-point k-mesh for the optics, 137 bands, k·p interpolation between the k-points): 82 s on 16 vCPUs (AMD EPYC)."]}}